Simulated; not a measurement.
{"formula": "Rh2CuAl3", "space_group": "P4/mmm", "property": "Bader charges", "method": {"name": "r²SCAN, with Bader's analysis of the density", "program": "our DFT code", "known_error": "In our tests on over 100 crystals, our DFT code's and VASP's mean charges of an element differed by 0.01 e in the median, and by about 0.3 e at most, in perchlorates, where our DFT code's match a calculation with all the electrons."}, "notes": ["Sites are numbered by element in the order of the structure's list, and are given only where an element's atoms differ by 0.05 e or more.", "A Bader charge is not an oxidation state: in a salt it's usually smaller, and in an alloy it also counts how the atoms share the space.", "Our own script averages the atoms' charges, and gives any maximum of the density on a bond between two like atoms of a non-metal or metalloid to those atoms.", "Electrons between the atoms, as in an electride, count as an atom's unless the density has a maximum there."], "values": {"mean_charges_e": {"Rh": -2.23, "Cu": -1.34, "Al": 1.93}, "charges_of_unlike_sites_e": {"Al1": 2.07, "Al2": 1.86}, "mean_basin_volumes_Å3": {"Rh": 22.0, "Cu": 17.3, "Al": 5.8}}, "structure": {"cell": {"a": 2.958, "c": 8.994}, "sites": [["Rh", "2g", 0, 0, 0.3311], ["Cu", "1a", 0, 0, 0], ["Al", "1d", 0.5, 0.5, 0.5], ["Al", "2h", 0.5, 0.5, 0.1651]], "relaxed_in": "r²SCAN", "starting_structure": "a calculated one from the Alexandria database"}, "ground_state": {"method": "r²SCAN", "program": "our DFT code", "energy_above_hull_meV_per_atom": 32, "magnetic_order": "none"}, "run_times": {"this_property": ["Our DFT code, r²SCAN single point with Bader charges (6 atoms, 1,152 k-points): 16 s on 4 vCPUs (AMD EPYC)."]}}